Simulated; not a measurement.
{"formula": "LaNi2Ge", "space_group": "P6_3/mmc", "property": "optical response and colour of a metal", "method": {"name": "r²SCAN", "program": "dft", "known_error": "In our tests on 21 metals, its reflectance near 633 nm missed the measured one by 4 percentage points in the median, but by 19 to 28 in copper, TiN and AuAl₂, and in an earlier test by 38 in VN."}, "notes": ["The spectrum is that of independent particles, without local fields or spin–orbit coupling. The free electrons' damping isn't calculated, but taken as 0.1 eV. The transitions between bands are smeared by 0.1 eV, and their lifetimes, which would smooth peaks and dips, are left out.", "A reflectance is a flat surface's at normal incidence, and the colour is that of its mirror reflection in daylight. They and ε are means over polarisations. The film is free-standing and has that mean ε, and the sunlight is AM1.5G. The sphere is far smaller than the wavelength, and a value for a range is a mean over photon energy.", "r²SCAN misplaces the f levels of La, so the transitions from or to them are unreliable.", "The lowest plasmon is taken as the first energy at which ε₁ rises through zero with an ε₂ under 2, or under 5 if that zero is sharp. The strongest peak of energy loss can lie far higher. Over 8 eV ε₁ often grazes zero, so the plasmon can be many eV wide, and another zero could have counted. Its energy hasn't been tested against measurement."], "values": {"unscreened_plasma_energy_of_free_electrons_eV": 4.67, "least_unscreened_plasma_energy_over_polarisations_eV": 2.82, "polarisation_of_plasmon_and_onset": "across c", "lowest_plasmon_eV": 13.06, "interband_onset_eV": null, "reflectance_percent": {"450 nm": 43, "550 nm": 51, "633 nm": 53, "650 nm": 53}, "permittivity_at_633_nm": {"ε1": -2.9, "ε2": 14}, "interband_ε2": {"0.5 eV": 47, "0.75 eV": 36, "1 eV": 17, "1.25 eV": 15, "1.5 eV": 16, "2 eV": 13, "3 eV": 11, "5 eV": 7.9}, "plasmonic_quality_−ε1/ε2_at_633_nm": 0.21, "colour_CIELAB": {"L*": 76, "a*": 0, "b*": 7, "C*": 7}, "sunlight_absorbed_by_an_opaque_piece_percent": 43, "daylight_through_a_10_nm_film_percent": 34, "width_of_hyperbolic_range_eV": 0.0, "absorption_of_a_small_sphere_in_water_um2_per_um3": {"400 to 700 nm": 21, "700 to 1350 nm": 6.9}, "mean_interband_ε2_from_800_to_2500_nm": 24}, "structure": {"cell": {"a": 4.111, "c": 9.868}, "sites": [["La", "2c", "1/3", "2/3", 0.25], ["Ni", "4f", "1/3", "2/3", 0.5448], ["Ge", "2a", 0, 0, 0]], "relaxed_in": "r²SCAN", "starting_structure": "a calculated one from the Alexandria database"}, "ground_state": {"method": "r²SCAN", "program": "dft", "energy_above_hull_meV_per_atom": 34, "magnetic_order": "none"}, "notes_on_the_results": {"notes": ["The free electrons' plasma energy is 4.67 eV (5.4 across c and 2.8 along c). The plasmon is given for light polarised across c, where the crystal conducts best. That polarisation's ε₁ first rises through zero at 3.47 eV, but with an ε₂ of 6.8 that is too damped to count as a plasmon. The lowest zero that is sharp, or has little loss, is the plasmon at 13.06 eV.", "Up to 8 eV, the mean ε₂ of the transitions between bands has local peaks of 9.3 at 4.0 eV and 6.4 at 7.1 eV. For light polarised across c, the ε₂ of the transitions between bands is already over 1 at 0.3 eV, the lowest energy that is looked at, so no onset is given. A clear window, in which it stays under 1 just above the plasmon, is looked for only where the plasmon lies under 5 eV.", "At 633 nm, by axis, ε is −5.7 + 15i across c and 2.8 + 12i along c. Depending on the polarisation, it reflects 58% across c and 42% along c, a contrast of 16 points.", "Between 0.5 and 5 eV, a small sphere of it in water absorbs with its most prominent peak at 3.40 eV, where its cross-section for each volume is 42 μm² per μm³ and ε is −0.68 + 7.0i for the polarisation that absorbs most. By 5 eV that cross-section has risen further, to 61. The sphere's plasmon needs ε₁ near −3.5 and a small ε₂.", "From 1.02 eV to 3.17 eV, ε₁ is negative for one polarisation and positive for another, and that is the widest of several such stretches. But to count as hyperbolic it has to be larger in size than ε₂ in both, and no such range is 0.05 eV wide. Within that stretch it comes nearest at 2.04 eV, where ε is −5.4 + 13i across c and 5.3 + 13i along c.", "The remaining notes are on the crystal's structure and ground state.", "Another structure of this formula, one built by analogy with a form of LaNi₂Si, in space group R-3m, lies 7 meV per atom below the crystal."]}, "run_times": {"this_property": ["r²SCAN single point with independent-particle optics (8 atoms, 605 k-points, 149 bands, k·p interpolation between the k-points): 78 s on 4 vCPUs (AMD EPYC)."]}}